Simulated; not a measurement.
{"formula": "Hg3SeS", "space_group": "P2_1/m", "property": "electric field gradients and quadrupole couplings", "method": {"name": "r²SCAN+rVV10", "program": "dft", "known_error": "These runs use's own PAW data, which differ from the ground state's."}, "notes": ["The gradients are for atoms at rest. Vzz is the tensor's principal value of largest size. A coupling is the size of eQVzz/h, for the isotope's tabulated quadrupole moment Q (Stone, IAEA, INDC(NDS)-0833, 2021). A site's number counts its element's sites in the structure's order.", "Spin–orbit coupling is left out, which can move the gradients at and beside Hg. In our tests it moved some heavy elements' by next to nothing, and Bi's in Bi₂Se₃ by over half.", "The remaining notes are on the crystal's structure and ground state.", "Without spin–orbit coupling, a narrow gap in r²SCAN+rVV10 of a compound of Sb, Te, Hg or Tl can be too wide as well as too narrow."], "caution": "The crystal's structure or ground state is in some doubt; see the notes after the results.", "values": {"sites": {"Hg1": {"Vzz_1e21_V_per_m2": 52.4, "asymmetry": 0.26, "Vzz_axis": "at 88° to its shortest bond (to S)", "isotope": "201Hg", "quadrupole_coupling_size_MHz": 490, "highest_NQR_line_MHz": 248}, "Hg2": {"Vzz_1e21_V_per_m2": -6.84, "asymmetry": 0.43, "Vzz_axis": "at 14° to its shortest bond (to Hg)", "isotope": "201Hg", "quadrupole_coupling_size_MHz": 64.1, "highest_NQR_line_MHz": 33.0}, "Hg3": {"Vzz_1e21_V_per_m2": 45.7, "asymmetry": 0.39, "Vzz_axis": "at 89° to its shortest bond (to S)", "isotope": "201Hg", "quadrupole_coupling_size_MHz": 428, "highest_NQR_line_MHz": 220}, "Se": {"Vzz_1e21_V_per_m2": 8.67, "asymmetry": 0.7}, "S": {"Vzz_1e21_V_per_m2": -5.46, "asymmetry": 0.52, "isotope": "33S", "quadrupole_coupling_size_MHz": 9.17, "highest_NQR_line_MHz": 4.78}}}, "structure": {"cell": {"a": 6.151, "b": 4.041, "c": 11.214, "beta": 98.57}, "sites": [["Hg", "2e", -0.0245, 0.25, 0.1501], ["Hg", "2e", 0.1189, 0.25, 0.5867], ["Hg", "2e", 0.4991, 0.25, 0.7893], ["Se", "2e", 0.3192, 0.25, 0.3098], ["S", "2e", 0.2424, 0.25, 0.9384]], "relaxed_in": "r²SCAN+rVV10", "starting_structure": "a calculated one from the Alexandria database"}, "ground_state": {"method": "r²SCAN+rVV10", "program": "dft", "energy_above_hull_meV_per_atom": 93, "magnetic_order": "none"}, "notes_on_the_results": {"notes": ["We haven't compared a gradient at Hg1, Hg2 and Hg3 with measurement, so the known error doesn't cover it.", "The remaining notes are on the crystal's structure and ground state.", "The crystal's relaxation moved far from the starting structure."]}, "run_times": {"this_property": ["r²SCAN+rVV10 single point with electric field gradients (10 atoms, 150 k-points): 26 s on 4 vCPUs (Intel Xeon)."]}}